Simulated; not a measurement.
{"material": "amorphous La₃₈Ti₃₃Hf₂₉ oxide", "nominal_atomic_percent": {"Hf": 10.32, "La": 13.52, "O": 64.41, "Ti": 11.74}, "how_its_cells_were_made": "The learned potential PET-MAD-S 1.6 cooled 6 melts of about 102 atoms (starting temperature 4100 to 4500 K) at 90 to 99 K/ps, with its pressure corrected to DFT's, to 45% of their starting temperature, and then to 300 K in a few ps. VASP, in r²SCAN+rVV10 without spin, then relaxed each glass's atoms and volume at 0 K. Springs kept the hot anions from pairing. So fast a quench leaves more disorder than a real glass has, and the composition may really crystallise or unmix.", "cell": "Number 1 of 6. One cell's values scatter about the glass's.", "atoms_in_the_cell": {"Hf": 10, "La": 14, "O": 65, "Ti": 12}, "structure": {"method": "A learned potential's quench, last relaxed in r²SCAN+rVV10 by our DFT code.", "cubic_cell_side_angstrom": 11.139, "positions_angstrom": {"Hf": [[9.56, 8.02, 4.07], [2.42, 3.19, 1.13], [1.65, 0.57, 2.78], [2.88, 8.59, 0.9], [10.36, 2.76, 8.12], [10.89, 9.38, 0.87], [8.24, 6.06, 7.19], [2.04, 7.5, 4.93], [4.45, 5.34, 6.82], [5.6, 6.29, 9.99]], "La": [[3.35, 2.07, 5.36], [6.08, 8.34, 4.92], [9.08, 6.22, 10.58], [10.09, 9.02, 8.48], [3.44, 0.53, 10.26], [8.05, 0.01, 6.47], [6.73, 3.25, 8.52], [4.07, 5.49, 3.1], [7.94, 0.84, 10.46], [10.76, 4.8, 5.07], [6.93, 3.25, 4.72], [2.99, 8.57, 8.29], [6.38, 8.48, 1.31], [8.37, 0.05, 2.87]], "O": [[9.61, 9.14, 2.29], [9.76, 8.45, 10.63], [3.61, 0.2, 3.53], [2.72, 5.98, 8.26], [4.49, 1.48, 1.02], [4.32, 4.07, 1.16], [3.89, 6.81, 5.6], [0.91, 6.59, 6.4], [2.65, 9.2, 5.84], [2.48, 7.64, 2.88], [1.5, 9.95, 1.86], [4.35, 9.93, 1.23], [7.1, 10.75, 0.96], [0.88, 7.63, 0.87], [10.92, 2.97, 3.66], [5.16, 7.23, 8.19], [10.31, 0.01, 11.1], [2.0, 5.14, 1.43], [5.93, 1.65, 6.44], [0.26, 3.21, 0.95], [9.24, 4.93, 1.27], [5.92, 9.97, 6.69], [10.38, 11.04, 6.08], [1.46, 0.63, 4.96], [1.68, 1.21, 0.76], [3.19, 3.61, 7.19], [5.22, 7.4, 3.04], [7.86, 10.2, 8.75], [8.63, 1.7, 8.01], [0.95, 9.88, 7.68], [4.77, 4.66, 8.96], [3.42, 0.6, 7.41], [8.72, 4.34, 3.61], [2.82, 3.01, 10.22], [6.49, 5.07, 6.58], [6.93, 6.11, 0.67], [7.87, 7.14, 3.1], [4.56, 4.14, 5.07], [8.9, 2.02, 1.61], [9.91, 6.6, 8.33], [7.41, 5.49, 9.12], [2.37, 9.57, 10.41], [6.31, 4.37, 2.71], [9.15, 6.6, 5.49], [10.62, 6.48, 3.13], [2.5, 2.52, 3.01], [6.71, 2.95, 11.03], [0.64, 1.56, 9.16], [4.89, 9.92, 8.98], [5.65, 1.26, 9.13], [0.72, 4.36, 8.69], [9.72, 2.71, 10.12], [6.14, 1.71, 2.95], [7.66, 8.01, 7.3], [9.21, 4.24, 7.18], [0.93, 7.64, 9.12], [6.14, 10.09, 3.35], [1.73, 5.61, 4.07], [10.82, 0.44, 3.21], [0.08, 2.62, 6.25], [4.25, 7.29, 0.04], [8.75, 1.57, 4.8], [8.34, 9.43, 4.78], [0.28, 8.73, 4.86], [6.83, 7.99, 10.06]], "Ti": [[6.48, 8.91, 8.51], [5.02, 0.14, 2.45], [10.65, 1.43, 4.88], [2.67, 4.15, 8.82], [11.13, 1.7, 10.82], [0.7, 6.21, 8.16], [7.77, 5.48, 2.34], [5.71, 2.91, 1.37], [1.0, 10.18, 5.92], [1.1, 6.42, 2.3], [5.13, 0.32, 7.61], [9.91, 3.35, 2.12]]}}, "density": {"method": "The volume that VASP's r²SCAN+rVV10 gave after the learned potential's quench.", "known_error": "It was 4% from the measured density (root mean square) in 45 oxide glasses and dense films.", "g_per_cm3": 6.42}, "thermal_conductivity": {"method": "Calculated by the harmonic theory of Allen and Feldman, in r²SCAN+rVV10 without spin, by our plane-wave PAW DFT code. That relaxed the cell's atoms again at its volume, to 0.003 eV/Å, and found its force constants by perturbation theory, at 500 eV and Γ. They were interpolated to 4×4×4 wavevectors, with the long-ranged forces of the Born charges. A mode's diffusivity sums its couplings to the others by the heat flux, and we gave that sum's delta function a Gaussian's standard deviation of 1 meV, which is four spacings of the lower half of the modes. The modes have Bose–Einstein statistics, and the structure is frozen at every temperature. Anharmonicity, the long free paths of sound waves, any electrons' heat and a film's interfaces are left out.", "known_error": "It usually reads low, and it failed its check on films. For about 55 bulk oxide glasses at room temperature, it gave a median 0.8 of the measured value, and 0.65 to 1.1 for eight in ten. About a quarter of those were measured as diffusivities, which we multiplied by our own heat capacities. For 19 oxide and nitride films the median was 0.8 too, but that range was 0.5 to 1.6, and it predicted the changes between one laboratory's films no better than assuming none. In–Zn and In–Ga–Zn oxides read 0.45 to 0.75, and no oxide of Hf or Zr could be checked. Other temperatures are nearly unchecked, and the cold values can be much lower still, as Si₃N₄'s was at 100 K.", "cautions": ["Some of these results are doubtful; see the notes after them."], "at_300_k_w_per_m_k": 0.776, "along_x_y_and_z_at_300_k_w_per_m_k": [0.743, 0.848, 0.737], "by_temperature_w_per_m_k": {"100 K": 0.382, "150 K": 0.531, "200 K": 0.641, "250 K": 0.72, "300 K": 0.776, "400 K": 0.845, "500 K": 0.884, "600 K": 0.907}, "notes_on_the_results": {"cautions": ["In this cell, some interpolated modes away from Γ are imaginary, and are left out."]}}, "dielectric_response": {"method": "Perturbation theory in r²SCAN+rVV10 by our DFT code, on a shifted 2×2×2 mesh, with the ions' part from the harmonic modes at Γ. One soft mode can dominate that part in a cell.", "known_error": "These weren't themselves checked against measurements. In 356 oxide cells both constants were a median 2% above those of a method in VASP, whose static constant erred by about 25% against measured oxides. That one was 1.6 to 1.8 times too high for five of nine films with much La or Zr, and only 0.4 to 0.6 of the four highest measured constants, those of Nb₂O₅, SrTa₂O₆, LaLuO₃ and a bismuth borate.", "electronic_dielectric_constant": 4.5, "static_dielectric_constant": 22.9, "mean_born_charges_e": {"Hf": 5.16, "La": 4.29, "O": -2.55, "Ti": 4.49}}, "run_times": ["r²SCAN+rVV10 relaxation, perturbation theory with a field and Allen–Feldman sums in our DFT code (101 atoms): 795 s on 16 vCPUs (AMD EPYC)."]}